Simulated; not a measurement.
{"formula": "HfNi4Pd", "space_group": "F-43m", "property": "relaxed structure and formation energy", "method": {"name": "r²SCAN", "program": "dft", "known_error": "On magnetic metals in our tests, it missed measured formation enthalpies by 0.08 eV per atom and volumes by 2% on average. Its competing phases and elements may have used one too. Put on one zero, their energies agreed within 0.13 meV per atom in nine of ten, but about one magnetic run in fifty ended in another state."}, "notes": ["A learned potential took the relaxation's first steps, and DFT finished it. No distortion of lower symmetry was looked for, except any that an order of spins or orbitals brings, so the crystal may be unstable against one.", "The values with spin–orbit coupling rest on a further run, with no atom moved and the spins started along c. All the others leave it out.", "The hull is built from a list of measured and predicted phases of these elements, in the same method. Most of those were relaxed by a learned potential and then loosely by DFT, which in a few left the potential's cell as it was.", "In our tests the cohesive energies of 22 transition metals missed by 0.4 eV per atom on average, and a compound carries its elements' errors in proportion.", "The states at the Fermi level are averaged over about 0.1 eV.", "The formation energy is relative to hcp Hf, ferromagnetic fcc Ni and fcc Pd (ferromagnetic in r²SCAN, unlike the real metal; the moments lower that metal by about 10 meV per Pd atom).", "Our list of phases has no other structure of this formula, so none was compared."], "caution": "Some of these results are doubtful; see the notes after them.", "values": {"formation_energy_eV_per_atom": -0.433, "energy_above_hull_meV_per_atom": 0, "cohesive_energy_eV_per_atom": 5.28, "band_gap_eV": 0.0, "states_at_fermi_level_per_eV_per_atom": 0.79, "unenhanced_sommerfeld_coefficient_mJ_per_K2_per_mol_of_atoms": 1.86, "density_g_per_cm3": 11.43, "volume_Å3_per_atom": 12.58, "magnetic_order": "ferromagnetic", "kind_of_order_is_decided_in_this_method": true, "net_moment_μB_per_formula_unit": 1.2, "formation_energy_with_spin_orbit_eV_per_atom": -0.434, "band_gap_with_spin_orbit_eV": 0.0, "states_at_fermi_level_with_spin_orbit_per_eV_per_atom": 0.81, "dimensions_of_bonding": 3, "is_polar": false, "nearest_neighbours_Å": {"Ni–Ni": 2.36, "Hf–Ni": 2.78, "Ni–Pd": 2.78}, "neighbours": {"Hf": "12 Ni at 2.78 Å and 4 Pd at 2.90 Å", "Ni": "6 Ni (3 at 2.36 and 3 at 2.38 Å), 3 Pd at 2.78 Å and 3 Hf at 2.78 Å [icosahedron]", "Pd": "12 Ni at 2.78 Å and 4 Hf at 2.90 Å"}, "lowest_mixture_of_other_formulas": [{"formula": "HfNi3", "space_group": "P6_3/mmc", "share_of_atoms": 0.444, "formation_energy_eV_per_atom": -0.501}, {"formula": "Ni", "share_of_atoms": 0.333}, {"formula": "HfPd3", "space_group": "P6_3/mmc", "share_of_atoms": 0.222, "formation_energy_eV_per_atom": -0.881, "structure_is_from": "the Materials Project"}], "energy_above_that_mixture_meV_per_atom": -14}, "structure": {"cell": {"a": 6.709}, "sites": [["Hf", "4a", 0, 0, 0], ["Ni", "16e", 0.6243, 0.6243, 0.6243], ["Pd", "4c", 0.25, 0.25, 0.25]], "relaxed_in": "r²SCAN", "before_relaxation": {"source": "a calculated one from the Open Quantum Materials Database", "space_group": "F-43m", "cell": {"a": 6.752}, "sites": [["Hf", "4a", 0, 0, 0], ["Ni", "16e", 0.6246, 0.6246, 0.6246], ["Pd", "4c", 0.25, 0.25, 0.25]]}}, "notes_on_the_results": {"notes": ["The relaxed crystal is itself among the listed phases, one from OQMD.", "DFT often gives a metal weak moments that the real one lacks, so this one's may not be real."]}, "run_times": {"relaxation_and_ground_state": ["The learned potential PET-OMat, first guess at the structure, which DFT may not use (6 atoms): 11 s on 4 vCPUs (AMD EPYC).", "r²SCAN single point, 8 runs: from 11 s (6 atoms, 5×5×5 k-mesh, spin-polarised) to 83 s (12 atoms, 432 k-points, spin-polarised, light settings) on 4 vCPUs (AMD EPYC), summing to 4.4 min.", "r²SCAN single point, 2 runs (12 atoms, 432 k-points, spin-polarised, light settings): 23 to 31 s each on 16 vCPUs (AMD EPYC).", "r²SCAN relaxation (6 atoms, 8×8×8 k-mesh, spin-polarised, 5 steps): 27 s on 4 vCPUs (AMD EPYC).", "r²SCAN single point, 2 runs (6 atoms, 9×9×9 k-mesh, spin-polarised, light settings): 67 s to 3.9 min each on 4 vCPUs (AMD EPYC).", "r²SCAN single point with band energies (6 atoms, 11×11×11 k-mesh, bands at 108 k-points, spin-polarised): 38 s on 4 vCPUs (AMD EPYC).", "r²SCAN single point with density of states (6 atoms, 6×6×6 k-mesh, 12×12×12 k-mesh for the density of states, spin-polarised): 21 s on 4 vCPUs (AMD EPYC).", "r²SCAN+SOC single point with density of states (6 atoms, 6×6×6 k-mesh, 12×12×12 k-mesh for the density of states): 79 s on 16 vCPUs (AMD EPYC).", "Together these used 79 vCPU-minutes."]}}